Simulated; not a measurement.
{"formula": "SrAu2F8", "space_group": "Pnnm", "property": "relaxed structure and formation energy", "method": {"name": "r²SCAN", "program": "our DFT code", "known_error": "On oxides and halides in our tests, it missed measured formation enthalpies by 0.07 eV per atom and volumes by 1% on average. Its competing phases and elements may have used any of our builds. Put on one zero, their energies agreed within 0.13 meV per atom in nine of ten, but about one magnetic run in fifty ended in another state."}, "notes": ["The values with spin–orbit coupling rest on a further run, with no atom moved. All the others leave it out. In our tests on six compounds, our DFT code and VASP differed by 0.01 eV per atom on average in the coupling's effect on the formation energy.", "The hull is built from a list of measured and predicted phases of these elements, in the same method. Most of those were relaxed by a learned potential and then loosely by DFT, which in a few left the potential's cell as it was.", "In our tests the cohesive energies of 22 transition metals missed by 0.4 eV per atom on average, and a compound carries its elements' errors in proportion.", "A label such as F1 counts that element's sites, in the structure's order.", "The formation energy is relative to fcc Sr (ferromagnetic in r²SCAN, unlike the real metal; the moments lower that metal by about 8 meV per Sr atom), fcc Au and F₂ molecules.", "In our tests on compounds of Rh, Ir, Pd, Pt or Au with oxygen or a halogen, the gap in r²SCAN was typically 30 to 50% narrower than HSE06's, which may itself be too wide.", "With spin–orbit coupling a gap in r²SCAN is usually too narrow, so it needn't be nearer the real one than the gap without."], "structure": {"cell": {"a": 5.497, "b": 11.499, "c": 5.823}, "sites": [["Sr", "2a", 0, 0, 0], ["Au", "4g", 0.1814, 0.3028, 0], ["F", "8h", 0.1622, 0.1799, 0.2258], ["F", "8h", 0.1985, 0.4219, 0.2327]], "relaxed_in": "r²SCAN", "before_relaxation": {"source": "a guess, made by putting other elements into another crystal's structure, and relaxing or resizing it with learned potentials", "space_group": "P2_1/c", "cell": {"a": 5.96, "b": 5.91, "c": 12.092, "beta": 113.16}, "sites": [["Sr", "2a", 0, 0, 0], ["Au", "4e", 0.3316, 0.1831, 0.3093], ["F", "4e", 0.0046, 0.6439, 0.3016], ["F", "4e", 0.2336, 0.2131, 0.4426], ["F", "4e", 0.3287, 0.7156, 0.083], ["F", "4e", 0.4138, 0.1527, 0.1712]]}}, "values": {"formation_energy_eV_per_atom": -2.065, "energy_above_hull_meV_per_atom": 20, "cohesive_energy_eV_per_atom": 3.49, "band_gap_eV": 3.05, "gap_is_direct": true, "least_direct_gap_eV": 3.05, "density_g_per_cm3": 5.72, "volume_Å3_per_atom": 16.73, "magnetic_order": "none", "formation_energy_with_spin_orbit_eV_per_atom": -2.086, "band_gap_with_spin_orbit_eV": 2.85, "least_direct_gap_with_spin_orbit_eV": 2.88, "dimensions_of_bonding": 3, "is_polar": false, "nearest_neighbours_Å": {"Au–F": 1.93, "Sr–F": 2.44}, "neighbours": {"Sr": "8 F (4 at 2.44 and 4 at 2.61 Å) [SrF₈ cube]", "Au": "4 F at 1.93 Å [AuF₄ square, angles 86 to 93°]", "F1": "1 Au at 1.93 Å and 1 Sr at 2.61 Å", "F2": "1 Au at 1.93 Å and 1 Sr at 2.44 Å"}, "shortest_distances_of_other_pairs_Å": {"Sr–Au": 3.62}, "lowest_mixture_of_other_formulas": [{"formula": "AuF3", "space_group": "P6_122", "share_of_atoms": 0.727, "formation_energy_eV_per_atom": -1.152, "structure_is_from": "the Materials Project"}, {"formula": "SrF2", "space_group": "Fm-3m", "share_of_atoms": 0.273, "formation_energy_eV_per_atom": -4.24, "structure_is_from": "the Materials Project"}], "energy_above_that_mixture_meV_per_atom": -70}, "notes_on_the_results": {"notes": ["DFT reaches this structure both by itself and after a learned potential has taken the relaxation's first steps. No distortion of lower symmetry was looked for, except any that an order of spins or orbitals brings, so the crystal may be unstable against one.", "The crystal's relaxation began in space group P2_1/c with 22 atoms in the primitive cell, and ended within 0.03 Å of the higher symmetry of space group Pnnm.", "Through its 8 F, Sr shares edges with 2 Au, and corners with 4 Au. Through its 4 F, Au shares an edge with 1 Sr, and corners with 2 Sr.", "The crystal lies 20 meV per atom above another structure of this formula, one built by analogy with a form of BaAu₂F₈, in space group I-4. That structure has a formation energy of −2.085 eV per atom and 15.3 Å³ per atom, and is listed with 22 atoms in its primitive cell. On its own mesh of k-points, that structure's gap is 3.0 eV in r²SCAN.", "No moments survive from a start with parallel spins.", "The band gap is direct, at a point near k = (0, 0, 0.42). The conduction bands are as low at the zone-boundary point k = (0, 0.5, 0.5), to within 0.01 eV. Here k is in the reciprocal axes of the conventional cell."]}, "run_times": {"relaxation_and_ground_state": ["The learned potential PET-MAD, first guess at the structure, which DFT may not use (22 atoms): 24 s on 4 vCPUs (AMD EPYC).", "Our DFT code, r²SCAN single point, 3 runs (22 atoms): from 12 s (18 k-points) to 22 s (24 k-points, spin-polarised) on 4 vCPUs (AMD EPYC), summing to 56 s.", "Our DFT code, r²SCAN relaxation, 5 runs (22 atoms): from 6 s (18 k-points, 2 steps) to 17 s (120 k-points, 2 steps) on 16 vCPUs (AMD EPYC), summing to 59 s.", "Our DFT code, r²SCAN single point with band energies, 3 runs (22 atoms, 24 k-points): from 7 s (bands at 20 k-points) to 17 s (bands at 71 k-points) on 16 vCPUs (AMD EPYC), summing to 34 s.", "Our DFT code, r²SCAN+SOC single point with band energies, 2 runs (22 atoms, 18 k-points): 21 s (bands at 15 k-points) and 26 s (with a search for the band edges over many further k-points) on 16 vCPUs (AMD EPYC).", "Together these used 43 vCPU-minutes."]}}